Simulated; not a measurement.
{"formula": "RhPt", "space_group": "Pmmn", "property": "relaxed structure and formation energy", "method": {"name": "r²SCAN", "program": "dft", "known_error": "On alloys and other crystals with few anions or none in our tests, it missed measured formation enthalpies by 0.05 eV per atom and volumes by 1.5% on average. Its competing phases and elements may have used any of our builds. Put on one zero, their energies agreed within 0.13 meV per atom in nine of ten, but about one magnetic run in fifty ended in another state."}, "notes": ["A learned potential took the relaxation's first steps, and DFT finished it. No distortion of lower symmetry was looked for, except any that an order of spins or orbitals brings, so the crystal may be unstable against one.", "The values with spin–orbit coupling rest on a further run, with no atom moved and the spins started along c. All the others leave it out.", "The hull is built from a list of measured and predicted phases of these elements, in the same method. Most of those were relaxed by a learned potential and then loosely by DFT, which in a few left the potential's cell as it was.", "In our tests the cohesive energies of 22 transition metals missed by 0.4 eV per atom on average, and a compound carries its elements' errors in proportion.", "The states at the Fermi level are averaged over about 0.1 eV.", "The formation energy is relative to fcc Rh and fcc Pt."], "caution": "Some of these results are doubtful; see the notes after them.", "values": {"formation_energy_eV_per_atom": -0.018, "energy_above_hull_meV_per_atom": 11, "cohesive_energy_eV_per_atom": 5.58, "band_gap_eV": 0.0, "states_at_fermi_level_per_eV_per_atom": 1.6, "unenhanced_sommerfeld_coefficient_mJ_per_K2_per_mol_of_atoms": 3.76, "density_g_per_cm3": 17.05, "volume_Å3_per_atom": 14.51, "magnetic_order": "ferromagnetic", "kind_of_order_is_decided_in_this_method": false, "net_moment_μB_per_formula_unit": 0.23, "formation_energy_with_spin_orbit_eV_per_atom": -0.021, "band_gap_with_spin_orbit_eV": 0.0, "dimensions_of_bonding": 3, "is_polar": false, "nearest_neighbours_Å": {"Rh–Pt": 2.69}, "neighbours": {"Rh": "6 Pt (1 at 2.69, 4 at 2.74 and 1 at 2.80 Å) and 6 Rh (4 at 2.71 and 2 at 2.74 Å) [cuboctahedron]", "Pt": "6 Rh (1 at 2.69, 4 at 2.74 and 1 at 2.80 Å) and 6 Pt (2 at 2.74 and 4 at 2.76 Å) [cuboctahedron]"}, "lowest_mixture_of_other_formulas": [{"formula": "RhPt2", "space_group": "Immm", "share_of_atoms": 0.577, "formation_energy_eV_per_atom": -0.028, "structure_is_from": "Alexandria"}, {"formula": "Rh8Pt3", "space_group": "C2/m", "share_of_atoms": 0.423, "formation_energy_eV_per_atom": -0.024, "structure_is_by_analogy": true}], "energy_above_that_mixture_meV_per_atom": 8}, "structure": {"origin_choice": 2, "cell": {"a": 2.736, "b": 3.865, "c": 5.489}, "sites": [["Rh", "2a", 0.25, 0.25, 0.1195], ["Pt", "2a", 0.25, 0.25, 0.63]], "relaxed_in": "r²SCAN", "before_relaxation": {"source": "a calculated one from the Alexandria database", "space_group": "Pmmn", "origin_choice": 2, "cell": {"a": 2.763, "b": 3.886, "c": 5.557}, "sites": [["Rh", "2a", 0.25, 0.25, 0.1201], ["Pt", "2a", 0.25, 0.25, 0.6295]]}}, "notes_on_the_results": {"notes": ["The crystal lies 11 meV per atom above another structure of this formula, one from Alexandria in space group I4_1/amd. That structure has a formation energy of −0.029 eV per atom and 14.5 Å³ per atom, and is listed with 4 atoms in its primitive cell. On its own mesh of k-points, that structure's gap is zero in r²SCAN.", "The magnetic order is undecided, since the lowest states are too close to rank with confidence. DFT often gives a metal weak moments that the real one lacks, so this one's may not be real.", "Its states at the Fermi level have no value with spin–orbit coupling, since the ground state and the further runs with it and without it don't all have the same net moment, which may or may not be the coupling's doing.", "The moments vanish in a run with spin–orbit coupling, so the magnetic order that is given may exist only without it."]}, "run_times": {"relaxation_and_ground_state": ["The learned potential PET-MAD, first guess at the structure, which DFT may not use (4 atoms): 10 s on 4 vCPUs (AMD EPYC).", "r²SCAN single point, 16 runs: from 11 s (4 atoms, 560 k-points, spin-polarised, light settings) to 1.7 min (8 atoms, 280 k-points, spin-polarised, light settings) on 4 vCPUs (Intel Xeon), summing to 11 min.", "r²SCAN single point (8 atoms, 336 k-points, spin-polarised, light settings): 11 s on 16 vCPUs (Intel Xeon).", "r²SCAN relaxation, 3 runs (4 atoms): from 14 s (630 k-points, spin-polarised, 5 steps) to 68 s (3,564 k-points, spin-polarised, 5 steps) on 16 vCPUs (Intel Xeon), summing to 98 s.", "r²SCAN single point with band energies (4 atoms, 3,564 k-points, bands at 590 k-points, spin-polarised): 30 s on 16 vCPUs (Intel Xeon).", "r²SCAN single point with density of states (4 atoms, 2,592 k-points, spin-polarised): 26 s on 16 vCPUs (Intel Xeon).", "r²SCAN+SOC single point with density of states, 2 runs (4 atoms, 2,592 k-points): 66 s to 1.7 min each on 16 vCPUs (Intel Xeon).", "r²SCAN+SOC single point with density of states (4 atoms, 2,592 k-points): 17 min on 16 vCPUs (Intel Xeon).", "Together these used 6.6 vCPU-hours."]}}